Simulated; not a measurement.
{"formula": "InSe", "space_group": "C2/m", "property": "electronic permittivity and Born charges", "method": {"name": "HSE06 perturbation theory, with the ions held, on the structure from r²SCAN+rVV10", "program": "dft", "known_error": "In our tests of HSE06 on 19 crystals without moments, the electronic permittivity was typically 2% from the measured one, and at worst 35% too low."}, "notes": ["The indices and the reflectance, at normal incidence, hold well below the gap and above the vibrations, and the polarisability is by Clausius and Mossotti's relation. A single permittivity is a mean over directions, and the single index and the reflectance follow from the mean electronic permittivity. The principal indices are listed lowest first, and the birefringence is their spread.", "Tensors have x along a and y in the plane of a and b, and a Born tensor is that of the atom at its site's listed position, with a row for each direction of the field.", "The structure's stability wasn't tested in HSE06.", "The remaining notes are on the crystal's structure and ground state.", "A crystal with this formula and space group has been made, but this one began from another, predicted structure, and needn't have the same arrangement of atoms.", "The gap in r²SCAN+rVV10 is typically 20 to 30% too narrow, by our tests."], "caution": "Some of these results are doubtful; see the notes after them.", "values": {"electronic_permittivity": 7.44, "refractive_index": 2.73, "principal_refractive_indices": [2.574, 2.599, 2.988], "birefringence": 0.414, "reflectance_below_the_gap": 0.215, "electronic_polarisability_Å3_per_formula_unit": 9.69, "electronic_permittivity_tensor": [[8.9, 0, -0.27], [0, 6.63, 0], [-0.27, 0, 6.79]], "born_charges_e": [{"site": "In", "mean": 2.41, "tensor": [[2.66, 0, -0.59], [0, 2.44, 0], [-0.5, 0, 2.13]]}, {"site": "Se", "mean": -2.41, "tensor": [[-2.66, 0, 0.59], [0, -2.44, 0], [0.5, 0, -2.13]]}]}, "measured": ["Measured on InSe (layered, R3m): electronic permittivity 7.34 (in the basal plane, reflectivity).", "Measured on InSe (phase not stated): electronic permittivity 4.9 (along c).", "Measured on InSe (layered, R3m): electronic permittivity 7 (along c, reflectivity)."], "structure": {"cell": {"a": 11.366, "b": 4.035, "c": 6.113, "beta": 121.91}, "sites": [["In", "4i", 0.1393, 0, 0.0792], ["Se", "4i", 0.1883, 0, 0.6856]], "relaxed_in": "r²SCAN+rVV10", "starting_structure": "a calculated one from the Alexandria database"}, "ground_state": {"method": "r²SCAN+rVV10", "program": "dft", "energy_above_hull_meV_per_atom": 36, "magnetic_order": "none"}, "notes_on_the_results": {"notes": ["Those differ slightly, which adds to the error of any difference between the runs, and can by itself fail a check.", "The field's k-mesh was a little too coarse. So HSE06's response is corrected by two thirds of the change that r²SCAN shows from that mesh to a converged one, since HSE06's electronic permittivity changed by about that share in our tests. Uncorrected, the mean electronic permittivity is 7.32.", "Light that passes straight through the layers has indices of 2.574 and 2.981, which differ by 0.406.", "The remaining notes are on the crystal's structure and ground state.", "The crystal lies 36 meV per atom above another structure of this formula, one from the Materials Project in space group R3m."]}, "run_times": {"this_property": ["HSE06 single point (4 atoms, 45 k-points): 9 s on 16 vCPUs (Intel Xeon).", "HSE06 DFPT permittivity and Born charges with their ground state, 2 runs (4 atoms): 7.2 min (45 k-points) and 17 min (135 k-points) on 16 vCPUs (Intel Xeon).", "r²SCAN DFPT permittivity and Born charges with their ground state (4 atoms, 135 k-points): 67 s on 16 vCPUs (Intel Xeon).", "r²SCAN DFPT permittivity and Born charges with their ground state (4 atoms, 135 k-points, 1,512-point k-mesh for the density and further k-points of its own for the field's response): 53 s on 16 vCPUs (AMD EPYC).", "Together these used 6.9 vCPU-hours."]}}